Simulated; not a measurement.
{"formula": "Zr3(AsO4)4(O2)2", "space_group": "P-1", "property": "a calculation that gave no result", "of": {"calculation": "the spins' linear response", "settings": {"transition": "Néel", "functional": "r2SCAN"}}, "method": {"name": "the spins' linear response, for the crystal as relaxed in r²SCAN", "program": "dft"}, "notes": ["The remaining notes are on the crystal's structure and ground state.", "Where the moments lie on non-metals, the gap in r²SCAN can be far narrower than a hybrid functional's.", "r²SCAN can choose the wrong magnetic order, or give one to a crystal that really has none."], "structure": {"cell": {"a": 5.564, "b": 8.879, "c": 9.444, "alpha": 111.51, "beta": 90.56, "gamma": 90.64}, "sites": [["Zr", "1a", 0, 0, 0], ["Zr", "2i", 0.2748, 0.7251, 0.4235], ["As", "2i", 0.2065, 0.3115, 0.3444], ["As", "2i", 0.2393, 0.1339, 0.7073], ["O", "2i", 0.0236, 0.2626, 0.704], ["O", "2i", 0.0712, 0.6738, 0.5866], ["O", "2i", 0.182, 0.0812, 0.8601], ["O", "2i", 0.1955, 0.1546, 0.1732], ["O", "2i", 0.2363, 0.9674, 0.5506], ["O", "2i", 0.2647, 0.6471, 0.9335], ["O", "2i", 0.2856, 0.79, 0.96], ["O", "2i", 0.2869, 0.4754, 0.3074], ["O", "2i", 0.4101, 0.2716, 0.4557], ["O", "2i", 0.4905, 0.7742, 0.2637]], "relaxed_in": "r²SCAN", "starting_structure": "a calculated one from the Alexandria database"}, "ground_state": {"method": "r²SCAN", "program": "dft", "energy_above_hull_meV_per_atom": 74, "magnetic_order": "antiferromagnetic"}, "notes_on_the_results": {"notes": ["The calculation in r²SCAN gave no ordering temperature. The response couldn't be completed, as happens where a moment dies on the finer mesh or the state is unstable, so there are no values."]}, "run_times": {"this_calculation": ["r²SCAN single point (27 atoms, 36 k-points, spin-polarised, light settings): 20 s on 16 vCPUs (AMD EPYC).", "r²SCAN single point with exchange couplings, stopped by an error (27 atoms, 48 k-points, spin-polarised): 4.5 min on 32 vCPUs (AMD EPYC).", "Together these used 2.5 vCPU-hours."]}}